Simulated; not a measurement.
{"formula": "KTl3Br4", "space_group": "Cmmm", "property": "effective masses", "method": {"name": "r²SCAN+rVV10 without spin–orbit coupling or phonons, as the bare bands' conductivity masses, averaged over each edge's carriers at 300 K", "program": "The DFT code and BoltzTraP2 26.3.1", "known_error": "Without spin–orbit coupling, masses in compounds of Tl, Pb, Bi, Po or At can be far off, and in our tests on two lead chalcogenides were about four times the measured ones or more."}, "notes": ["A carrier's mass is the harmonic mean over directions.", "The distance to the next band is the least at one k-point, among the states within 0.1 eV of the edge.", "Spin–orbit coupling on its heavy atoms can change the masses markedly.", "Coordinates of k are in the reciprocal axes of the conventional cell.", "The remaining notes are on the crystal's structure and ground state.", "Without spin–orbit coupling, the gap in r²SCAN+rVV10 of a halide of Tl or Pb is typically about 10% too narrow.", "With spin–orbit coupling a gap in r²SCAN+rVV10 is usually too narrow, so it needn't be nearer the real one than the gap without."], "values": {"electron_mass_mₑ": 0.37, "electron_masses_by_direction_mₑ": {"along c": 0.29, "along a": 0.29, "along b": 0.82}, "electron_density_of_states_mass_mₑ": 0.5, "effective_density_of_conduction_states_at_300_K_per_cm3": 9e+18, "conduction_bottom_at": "zone-boundary point k = (0, 1, 0.5)", "distance_to_the_next_conduction_band_eV": 0.24, "hole_mass_mₑ": 0.42, "hole_masses_by_direction_mₑ": {"along c": 0.41, "along b": 0.42, "along a": 0.42}, "hole_density_of_states_mass_mₑ": 0.53, "effective_density_of_valence_states_at_300_K_per_cm3": 9.8e+18, "valence_top_at": "Γ", "distance_to_the_next_valence_band_eV": 1.19}, "structure": {"cell": {"a": 9.35, "b": 13.176, "c": 4.644}, "sites": [["K", "2a", 0, 0, 0], ["Tl", "2b", 0.5, 0, 0], ["Tl", "4f", 0.25, 0.25, 0.5], ["Br", "4h", 0.2451, 0, 0.5], ["Br", "4i", 0, 0.2473, 0]], "relaxed_in": "r²SCAN+rVV10", "starting_structure": "a calculated one from the Alexandria database"}, "ground_state": {"method": "r²SCAN+rVV10", "program": "dft", "energy_above_hull_meV_per_atom": 26, "magnetic_order": "none"}, "run_times": {"this_property": ["r²SCAN+rVV10 single point with band energies, 2 runs (8 atoms, 32 k-points): 8 s (bands at 52 k-points) and 12 s (bands at 45 k-points) on 4 vCPUs.", "r²SCAN+rVV10 single point with band energies, 4 runs (8 atoms, 32 k-points): from 6 s (bands at 146 k-points) to 11 s (bands at 320 k-points) on 16 vCPUs (AMD EPYC), summing to 35 s.", "BoltzTraP2, band interpolation and Boltzmann transport (8 atoms, 3 bands, 403 irreducible k-points): 22 s on 4 vCPUs (Intel Xeon).", "Together these used 12 vCPU-minutes."]}}